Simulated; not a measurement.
{"series": "Wet etching of Si(OH)₃–CH₂SiH₃, with no further water molecules", "what_changes": "the etchant", "about": "These values are gathered from the members' own records, and the series may have further members that aren't given here. A pair of members is compared in the methods that have both. The methods disagree on it if two put it in opposite orders, each by more than any stated margin, and it's otherwise too close to tell if one is within that margin. Signs are counted likewise. A percentage is null where the mean size is within the margin. Agreement between methods doesn't show that they're right.", "quantities": [{"quantity": "the free-energy barrier at 25 °C, in kJ/mol, as the largest rise from the separate reactants, their complex or an intermediate", "methods_and_checks": ["Each cluster is a free molecule, whose name gives the bond that breaks after a dash, or as atoms 1 and 2 of its SMILES, and one step's rate isn't a film's etch rate. The functionals' values are def2-TZVPD single points by PySCF 2.15.1, in SMD water unless another continuum is named, on B3LYP-D4's structures, which a learned potential proposed, and with B3LYP-D4's vibrations. Any CCSD(T) is Psi4 1.11's DLPNO, with MP2's correction to the basis limit and ωB97M-V's solvation. The separate reactants are the cluster alone, and the etchant with its waters, each at 1 mol/L but for water, which is pure. Every method's barrier is along the path whose top is the lowest found by ωB97M-V, though it may start from a minimum beside that path, and every method's highest free energy is on that same path, which needn't be the lowest by the other methods. These calculations missed their check against measurements. ωB97M-V's barriers are 13 kJ/mol (17%) off on average for molecules in water, and order 49 of 53 clearly different pairs rightly, but its differences are about as far off as the measured ones are large. Against films' etch rates it's 27 kJ/mol (30%) off for Si, Ge and their compounds, and 44 (54%) too low for metals' oxides. It orders only 24 of 35 clear pairs of films rightly, and wrongly makes nitride faster than silica in dilute HF, and Ge slower than Si in H₂O₂.", {"for": ["OH⁻", "H₃O⁺ (hydrolysis)", "F⁻", "HF₂⁻"], "about": "The continuum alone hydrates a small ion too weakly, so with few waters the separate reactants lie too high, by tens of kJ/mol where there are none, and the levels above them are too low. The barrier can still be much higher, with so little water to carry a proton or hydrate the group that leaves."}, {"for": ["OH⁻", "H₃O⁺ (hydrolysis)"], "about": "Water's own path also runs in such a bath, so a barrier above water's doesn't mean that this etchant slows the step."}], "members": [{"member": "water", "note": "Direct.", "ωB97M-V": 205.9, "PBE0-D3(BJ)": 196.8, "r²SCAN-D4": 187.2, "LC-ωPBE-D3(BJ)": 205.7, "CCSD(T)": 214.3, "ωB97M-V in C-PCM": 205.7}, {"member": "OH⁻", "note": "Associative.", "ωB97M-V": 82.8, "PBE0-D3(BJ)": 86.0, "r²SCAN-D4": 81.6, "LC-ωPBE-D3(BJ)": 95.2, "CCSD(T)": 85.1, "ωB97M-V in C-PCM": 69.7}, {"member": "H₃O⁺ (hydrolysis)", "note": "Direct.", "ωB97M-V": 123.9, "PBE0-D3(BJ)": 120.1, "r²SCAN-D4": 113.5, "LC-ωPBE-D3(BJ)": 122.2, "CCSD(T)": 129.0, "ωB97M-V in C-PCM": 116.5}, {"member": "HF", "note": "Associative.", "ωB97M-V": 156.1, "PBE0-D3(BJ)": 151.3, "r²SCAN-D4": 138.9, "LC-ωPBE-D3(BJ)": 157.7, "CCSD(T)": 166.0, "ωB97M-V in C-PCM": 159.4}, {"member": "F⁻", "note": "Associative. Its record lists a doubt.", "ωB97M-V": 85.4, "PBE0-D3(BJ)": 89.4, "r²SCAN-D4": 82.2, "LC-ωPBE-D3(BJ)": 103.7, "CCSD(T)": 81.6, "ωB97M-V in C-PCM": 83.6}, {"member": "HF₂⁻", "note": "Associative. Its record lists a doubt.", "ωB97M-V": 121.5, "PBE0-D3(BJ)": 124.5, "r²SCAN-D4": 117.3, "LC-ωPBE-D3(BJ)": 135.1, "CCSD(T)": 121.9, "ωB97M-V in C-PCM": 124.1}], "agreement": {"margin": 4.0, "all methods": {"on_each_member's_sign": {"agree": 6, "disagree": 0}, "on_each_pair's_order": {"agree": 13, "disagree": 1, "too_close_to_tell": 1}}, "PBE0-D3(BJ) against ωB97M-V": {"on_each_member's_sign": {"agree": 6, "disagree": 0}, "on_each_pair's_order": {"agree": 13, "disagree": 0, "too_close_to_tell": 2}, "mean_difference": -1.25, "mean_absolute_difference_as_percent_of_the_mean_size": 3.6, "mean_absolute_difference_in_changes_between_members_as_percent_of_their_mean_size": 11.6}, "r²SCAN-D4 against ωB97M-V": {"on_each_member's_sign": {"agree": 6, "disagree": 0}, "on_each_pair's_order": {"agree": 13, "disagree": 0, "too_close_to_tell": 2}, "mean_difference": -9.15, "mean_absolute_difference_as_percent_of_the_mean_size": 7.1, "mean_absolute_difference_in_changes_between_members_as_percent_of_their_mean_size": 16.3}, "LC-ωPBE-D3(BJ) against ωB97M-V": {"on_each_member's_sign": {"agree": 6, "disagree": 0}, "on_each_pair's_order": {"agree": 13, "disagree": 0, "too_close_to_tell": 2}, "mean_difference": 7.33, "mean_absolute_difference_as_percent_of_the_mean_size": 6.2, "mean_absolute_difference_in_changes_between_members_as_percent_of_their_mean_size": 18.3}, "CCSD(T) against ωB97M-V": {"on_each_member's_sign": {"agree": 6, "disagree": 0}, "on_each_pair's_order": {"agree": 13, "disagree": 0, "too_close_to_tell": 2}, "mean_difference": 3.72, "mean_absolute_difference_as_percent_of_the_mean_size": 3.9, "mean_absolute_difference_in_changes_between_members_as_percent_of_their_mean_size": 11.5}, "ωB97M-V in C-PCM against ωB97M-V": {"on_each_member's_sign": {"agree": 6, "disagree": 0}, "on_each_pair's_order": {"agree": 13, "disagree": 0, "too_close_to_tell": 2}, "mean_difference": -2.77, "mean_absolute_difference_as_percent_of_the_mean_size": 3.7, "mean_absolute_difference_in_changes_between_members_as_percent_of_their_mean_size": 13.7}}}, {"quantity": "the path's highest free energy above the separate reactants at 25 °C, in kJ/mol", "methods_and_checks": ["Each cluster is a free molecule, whose name gives the bond that breaks after a dash, or as atoms 1 and 2 of its SMILES, and one step's rate isn't a film's etch rate. The functionals' values are def2-TZVPD single points by PySCF 2.15.1, in SMD water unless another continuum is named, on B3LYP-D4's structures, which a learned potential proposed, and with B3LYP-D4's vibrations. Any CCSD(T) is Psi4 1.11's DLPNO, with MP2's correction to the basis limit and ωB97M-V's solvation. The separate reactants are the cluster alone, and the etchant with its waters, each at 1 mol/L but for water, which is pure. Every method's barrier is along the path whose top is the lowest found by ωB97M-V, though it may start from a minimum beside that path, and every method's highest free energy is on that same path, which needn't be the lowest by the other methods. These calculations missed their check against measurements. ωB97M-V's barriers are 13 kJ/mol (17%) off on average for molecules in water, and order 49 of 53 clearly different pairs rightly, but its differences are about as far off as the measured ones are large. Against films' etch rates it's 27 kJ/mol (30%) off for Si, Ge and their compounds, and 44 (54%) too low for metals' oxides. It orders only 24 of 35 clear pairs of films rightly, and wrongly makes nitride faster than silica in dilute HF, and Ge slower than Si in H₂O₂.", {"for": ["OH⁻", "H₃O⁺ (hydrolysis)", "F⁻", "HF₂⁻"], "about": "The continuum alone hydrates a small ion too weakly, so with few waters the separate reactants lie too high, by tens of kJ/mol where there are none, and the levels above them are too low. The barrier can still be much higher, with so little water to carry a proton or hydrate the group that leaves."}, {"for": ["OH⁻", "H₃O⁺ (hydrolysis)"], "about": "Water's own path also runs in such a bath, so a barrier above water's doesn't mean that this etchant slows the step."}], "members": [{"member": "water", "ωB97M-V": 205.9, "PBE0-D3(BJ)": 196.8, "r²SCAN-D4": 187.2, "LC-ωPBE-D3(BJ)": 205.7, "CCSD(T)": 214.3, "ωB97M-V in C-PCM": 205.7}, {"member": "OH⁻", "ωB97M-V": 36.3, "PBE0-D3(BJ)": 35.4, "r²SCAN-D4": 27.3, "LC-ωPBE-D3(BJ)": 50.8, "CCSD(T)": 37.2, "ωB97M-V in C-PCM": 5.0}, {"member": "H₃O⁺ (hydrolysis)", "ωB97M-V": 119.7, "PBE0-D3(BJ)": 107.4, "r²SCAN-D4": 103.4, "LC-ωPBE-D3(BJ)": 114.2, "CCSD(T)": 128.6, "ωB97M-V in C-PCM": 102.6}, {"member": "HF", "ωB97M-V": 156.1, "PBE0-D3(BJ)": 151.3, "r²SCAN-D4": 138.9, "LC-ωPBE-D3(BJ)": 157.7, "CCSD(T)": 166.0, "ωB97M-V in C-PCM": 159.4}, {"member": "F⁻", "ωB97M-V": 51.9, "PBE0-D3(BJ)": 50.5, "r²SCAN-D4": 37.4, "LC-ωPBE-D3(BJ)": 71.9, "CCSD(T)": 45.8, "ωB97M-V in C-PCM": 50.6}, {"member": "HF₂⁻", "ωB97M-V": 118.5, "PBE0-D3(BJ)": 120.3, "r²SCAN-D4": 106.8, "LC-ωPBE-D3(BJ)": 135.1, "CCSD(T)": 119.1, "ωB97M-V in C-PCM": 121.8}], "agreement": {"margin": 4.0, "all methods": {"on_each_member's_sign": {"agree": 6, "disagree": 0}, "on_each_pair's_order": {"agree": 14, "disagree": 1}}, "PBE0-D3(BJ) against ωB97M-V": {"on_each_member's_sign": {"agree": 6, "disagree": 0}, "on_each_pair's_order": {"agree": 14, "disagree": 0, "too_close_to_tell": 1}, "mean_difference": -4.45, "mean_absolute_difference_as_percent_of_the_mean_size": 4.4, "mean_absolute_difference_in_changes_between_members_as_percent_of_their_mean_size": 8.5}, "r²SCAN-D4 against ωB97M-V": {"on_each_member's_sign": {"agree": 6, "disagree": 0}, "on_each_pair's_order": {"agree": 14, "disagree": 0, "too_close_to_tell": 1}, "mean_difference": -14.6, "mean_absolute_difference_as_percent_of_the_mean_size": 12.7, "mean_absolute_difference_in_changes_between_members_as_percent_of_their_mean_size": 5.7}, "LC-ωPBE-D3(BJ) against ωB97M-V": {"on_each_member's_sign": {"agree": 6, "disagree": 0}, "on_each_pair's_order": {"agree": 14, "disagree": 0, "too_close_to_tell": 1}, "mean_difference": 7.83, "mean_absolute_difference_as_percent_of_the_mean_size": 8.5, "mean_absolute_difference_in_changes_between_members_as_percent_of_their_mean_size": 16.4}, "CCSD(T) against ωB97M-V": {"on_each_member's_sign": {"agree": 6, "disagree": 0}, "on_each_pair's_order": {"agree": 14, "disagree": 0, "too_close_to_tell": 1}, "mean_difference": 3.77, "mean_absolute_difference_as_percent_of_the_mean_size": 5.1, "mean_absolute_difference_in_changes_between_members_as_percent_of_their_mean_size": 9.7}, "ωB97M-V in C-PCM against ωB97M-V": {"on_each_member's_sign": {"agree": 6, "disagree": 0}, "on_each_pair's_order": {"agree": 14, "disagree": 0, "too_close_to_tell": 1}, "mean_difference": -7.22, "mean_absolute_difference_as_percent_of_the_mean_size": 8.2, "mean_absolute_difference_in_changes_between_members_as_percent_of_their_mean_size": 20.3}}}, {"quantity": "the free energy of the whole reaction with the neutral reagent, between separate molecules with no explicit water at 25 °C, in kJ/mol", "methods_and_checks": ["Each cluster is a free molecule, whose name gives the bond that breaks after a dash, or as atoms 1 and 2 of its SMILES, and one step's rate isn't a film's etch rate. The functionals' values are def2-TZVPD single points by PySCF 2.15.1, in SMD water unless another continuum is named, on B3LYP-D4's structures, which a learned potential proposed, and with B3LYP-D4's vibrations. Any CCSD(T) is Psi4 1.11's DLPNO, with MP2's correction to the basis limit and ωB97M-V's solvation. The separate reactants are the cluster alone, and the etchant with its waters, each at 1 mol/L but for water, which is pure.", "Against eight measured equilibria, ωB97M-V's net reactions are 28 kJ/mol (109%) too favourable for the four in which HF replaces a borate's OH, and 6 (47%) off on average for the rest.", {"for": ["HF"], "about": "Against the NBS tables (Wagman et al., J. Phys. Chem. Ref. Data 11, Suppl. 2, 1982), ωB97M-V in SMD hydrates a lone HF 14 kJ/mol (43%) too weakly, and a water 4 kJ/mol (16%) too strongly, which by itself makes the side with HF too high."}], "members": [{"member": "water", "ωB97M-V": -95.7, "PBE0-D3(BJ)": -90.2, "r²SCAN-D4": -100.4, "LC-ωPBE-D3(BJ)": -89.5, "CCSD(T)": -96.1, "ωB97M-V in C-PCM": -101.7}, {"member": "HF", "ωB97M-V": -129.9, "PBE0-D3(BJ)": -123.0, "r²SCAN-D4": -136.6, "LC-ωPBE-D3(BJ)": -122.5, "CCSD(T)": -131.2, "ωB97M-V in C-PCM": -133.5}], "agreement": {"margin": 4.0, "all methods": {"on_each_member's_sign": {"agree": 2, "disagree": 0}, "on_each_pair's_order": {"agree": 1, "disagree": 0}}, "PBE0-D3(BJ) against ωB97M-V": {"on_each_member's_sign": {"agree": 2, "disagree": 0}, "on_each_pair's_order": {"agree": 1, "disagree": 0}, "mean_difference": 6.2, "mean_absolute_difference_as_percent_of_the_mean_size": 5.5, "mean_absolute_difference_in_changes_between_members_as_percent_of_their_mean_size": 4.1}, "r²SCAN-D4 against ωB97M-V": {"on_each_member's_sign": {"agree": 2, "disagree": 0}, "on_each_pair's_order": {"agree": 1, "disagree": 0}, "mean_difference": -5.7, "mean_absolute_difference_as_percent_of_the_mean_size": 5.1, "mean_absolute_difference_in_changes_between_members_as_percent_of_their_mean_size": 5.8}, "LC-ωPBE-D3(BJ) against ωB97M-V": {"on_each_member's_sign": {"agree": 2, "disagree": 0}, "on_each_pair's_order": {"agree": 1, "disagree": 0}, "mean_difference": 6.8, "mean_absolute_difference_as_percent_of_the_mean_size": 6.0, "mean_absolute_difference_in_changes_between_members_as_percent_of_their_mean_size": 3.5}, "CCSD(T) against ωB97M-V": {"on_each_member's_sign": {"agree": 2, "disagree": 0}, "on_each_pair's_order": {"agree": 1, "disagree": 0}, "mean_difference": -0.85, "mean_absolute_difference_as_percent_of_the_mean_size": 0.8, "mean_absolute_difference_in_changes_between_members_as_percent_of_their_mean_size": 2.6}, "ωB97M-V in C-PCM against ωB97M-V": {"on_each_member's_sign": {"agree": 2, "disagree": 0}, "on_each_pair's_order": {"agree": 1, "disagree": 0}, "mean_difference": -4.8, "mean_absolute_difference_as_percent_of_the_mean_size": 4.3, "mean_absolute_difference_in_changes_between_members_as_percent_of_their_mean_size": 7.0}}}]}